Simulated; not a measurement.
{"formula": "CaCuPtO4", "space_group": "C2/c", "property": "refractive index and optical absorption", "method": {"name": "r²SCAN by independent particles, moved to HSE06's gap, without excitons, local fields, phonons or spin–orbit coupling", "program": "dft", "known_error": "We have no test on magnets, and in our tests on 54 other crystals with direct gaps over 1.2 eV, it missed the refractive index measured below the gap by 3% on average."}, "notes": ["The onsets share the error of HSE06's gap. In our tests on nine magnetic oxides of copper, HSE06's gap was always wider than the measured one, by 1.4 eV on average.", "The remaining notes are on the crystal's structure and ground state.", "r²SCAN binds monovalent Cu in oxides too weakly against divalent Cu and the metal, by about 0.1 eV for each Cu atom in our test against measurement. So it makes Cu₂O unstable against CuO and Cu, though the real one is stable.", "r²SCAN can choose the wrong magnetic order, or give one to a crystal that really has none."], "caution": "Some of these results are doubtful; see the notes after them.", "structure": {"cell": {"a": 6.907, "b": 9.98, "c": 5.72, "beta": 122.92}, "sites": [["Ca", "4e", 0, 0.3977, 0.25], ["Cu", "4a", 0, 0, 0], ["Pt", "4c", 0.25, 0.25, 0], ["O", "8f", 0.0747, 0.2486, 0.582], ["O", "8f", 0.234, 0.0484, 0.9283]], "relaxed_in": "r²SCAN", "starting_structure": "a calculated one from the Alexandria database"}, "values": {"refractive_index_at_long_wavelengths": 2.25, "electronic_permittivity": 5.06, "refractive_index_at_589_nm": 2.34, "refractive_index_at_589_nm_by_polarisation": {"at 25° from a": 2.27, "nearly perpendicular to the ac plane": 2.31, "at 58° from c": 2.45}, "birefringence_at_long_wavelengths": 0.158, "birefringence_at_589_nm": 0.185, "abbe_number": 16, "onset_of_direct_absorption_at_1_per_μm_eV": 3.2, "onset_above_band_gap_eV": 0.16, "onset_of_direct_absorption_at_10_per_μm_eV": 3.32, "direct_absorption_at_589_nm_per_μm": 0, "efficiency_of_an_ideal_solar_cell_0.5_μm_thick_by_direct_absorption_percent": 2.7}, "ground_state": {"method": "r²SCAN", "program": "dft", "energy_above_hull_meV_per_atom": 51, "magnetic_order": "antiferromagnetic"}, "notes_on_the_results": {"notes": ["Every transition is moved up by 1.94 eV, which makes the least direct gap 3.15 eV, as in HSE06. The band gap in HSE06 is 3.04 eV, and without phonons nothing is absorbed between the two.", "The transition across r²SCAN's least direct gap is forbidden or nearly so: its Kane energy 2|p|²/m is under 0.01 eV. The first transition at that point whose mean Kane energy is 1 eV or more lies 1.74 eV higher.", "The polarisations' onsets lie close together: their spread, from where one reaches 1 per μm to where all do, is 0.06 eV.", "Up to 10 eV, the mean ε₂, smoothed by 0.1 eV, has peaks of 1.7 at 3.5 eV, 4.8 at 5.6 eV, 5.6 at 7.2 eV and 5.5 at 9.0 eV.", "The mean indices, the absorption, its onsets and the efficiency are from n and k averaged over the three principal polarisations, whose permittivities are the eigenvalues of the complex tensor. The electronic permittivity is the mean of those eigenvalues in the static limit, and so needn't be the mean index squared.", "Sunlight (AM1.5G) offers 1.6 mA/cm² above the band gap of 3.04 eV, of which a film 500 nm thick on a mirror, with no reflection at its front, absorbs 1.1 by direct transitions. With only the radiative loss of a perfect absorber with that gap, a film's efficiency would be 2.7%. That is as uncertain as the absorption near the edge.", "The shift exceeds the gap that it corrects, so the strength of the absorption near the edge is uncertain. Where that absorption is strong, the index is uncertain too, even at long wavelengths. In a magnet one shift for all transitions is crude, and those within an ion's own shell, which colour many such crystals, are missing. If p, d or f levels of Pt form a band edge, spin–orbit coupling mixes them, which can brighten a weak or forbidden transition, though not one that parity forbids.", "The remaining notes are on the crystal's structure and ground state.", "The crystal's relaxation began in space group Imma with 14 atoms in the primitive cell, and didn't keep that symmetry.", "Without a U, the gap in r²SCAN of a compound with moments on an open d shell can be several times too narrow."]}, "run_times": {"this_property": ["HSE06 single point with band energies (28 atoms, 24 k-points, bands at 6 k-points, spin-polarised): 3.0 min on 16 vCPUs (Intel Xeon).", "PBEsol+U single point (28 atoms, 12 k-points, spin-polarised): 16 s on 4 vCPUs (Intel Xeon).", "PBEsol+U single point (28 atoms, 12 k-points, spin-polarised): 6 s on 16 vCPUs (Intel Xeon).", "PBEsol+U search for the lowest filling of the orbitals (28 atoms, 12 k-points, spin-polarised, light settings): 28 s on 4 vCPUs (Intel Xeon).", "HSE06 single point with band energies (28 atoms, 24 k-points, bands at 6 k-points, spin-polarised): 13 min on 16 vCPUs (Intel Xeon).", "r²SCAN single point with independent-particle optics (28 atoms, 128 k-points, 116 empty bands, k·p interpolation between the k-points, spin-polarised): 1.9 h on 16 vCPUs (Intel Xeon).", "r²SCAN single point with independent-particle optics (28 atoms, 128 k-points, 1 k-point for the optics, 75 empty bands, spin-polarised): 24 min on 4 vCPUs (Intel Xeon).", "Together these used 36 vCPU-hours."]}}